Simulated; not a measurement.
{"formula": "AgCuSbTe3", "space_group": "P2_1/m", "property": "electric field gradients and quadrupole couplings", "method": {"name": "r²SCAN+rVV10", "program": "dft", "known_error": "In our tests on 74 crystals, 83 quadrupole couplings of various elements lay typically 10% from the measured ones, and within 25% four times in five, though small ones can be far off."}, "notes": ["The gradients are for atoms at rest. Vzz is the tensor's principal value of largest size. A coupling is the size of eQVzz/h, for the isotope's tabulated quadrupole moment Q (Stone, IAEA, INDC(NDS)-0833, 2021). A site's number counts its element's sites in the structure's order.", "Spin–orbit coupling is left out, which can move the gradients at and beside Sb and Te. In our tests it moved some heavy elements' by next to nothing, and Bi's in Bi₂Se₃ by over half."], "caution": "Some of these results are doubtful; see the notes after them.", "structure": {"cell": {"a": 8.36, "b": 4.294, "c": 8.974, "beta": 96.44}, "sites": [["Ag", "2e", 0.1463, 0.25, 0.1573], ["Cu", "2e", 0.575, 0.25, 0.4915], ["Sb", "2e", 0.6479, 0.25, 0.1836], ["Te", "2e", 0.0985, 0.25, 0.841], ["Te", "2e", 0.2555, 0.25, 0.4686], ["Te", "2e", 0.6155, 0.25, 0.8583]], "relaxed_in": "r²SCAN+rVV10", "starting_structure": "a calculated one from the Alexandria database"}, "values": {"sites": {"Ag": {"Vzz_1e21_V_per_m2": -4.41, "asymmetry": 0.13}, "Cu": {"Vzz_1e21_V_per_m2": 4.59, "asymmetry": 0.35, "Vzz_axis": "along c", "isotope": "63Cu", "quadrupole_coupling_size_MHz": 24.4, "highest_NQR_line_MHz": 12.5}, "Sb": {"Vzz_1e21_V_per_m2": -9.44, "asymmetry": 0.13, "isotope": "121Sb", "quadrupole_coupling_size_MHz": 124, "highest_NQR_line_MHz": 37.1}, "Te1": {"Vzz_1e21_V_per_m2": -18.8, "asymmetry": 0.2}, "Te2": {"Vzz_1e21_V_per_m2": -10.8, "asymmetry": 0.01}, "Te3": {"Vzz_1e21_V_per_m2": 13.0, "asymmetry": 0.07}}}, "ground_state": {"method": "r²SCAN+rVV10", "program": "dft", "energy_above_hull_meV_per_atom": 48, "magnetic_order": "none"}, "notes_on_the_results": {"notes": ["By Löwdin's projections, Cu's d orbitals hold 9.75 electrons, and dxy + dx²−y² − (dxz + dyz)/2 − dz² is −0.06, with z along the axis of Vzz. These counts move charge from anions to cations, so they compare only between sites with like neighbours, and to about 0.03 electron. A positive imbalance makes Vzz more positive, but uneven p orbitals, which aren't counted, often outweigh it.", "At Ag, Sb, Te1, Te2 and Te3, a coarser mesh of k-points may change the gradient by up to a quarter, or by 0.04 × 10²¹ V/m² where it is small."]}, "run_times": {"this_property": ["r²SCAN+rVV10 single point with electric field gradients, 2 runs (12 atoms): 31 s (560 k-points) and 36 s (300 k-points) on 16 vCPUs.", "r²SCAN+rVV10 single point (12 atoms, 300 k-points): 24 s on 16 vCPUs (AMD EPYC).", "Together these used 24 vCPU-minutes."]}}